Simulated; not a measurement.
{"formula": "FePdAu2", "space_group": "P4/mmm", "property": "electric field gradients and quadrupole couplings", "method": {"name": "r²SCAN", "program": "our DFT code", "known_error": "These runs use our DFT code's usual PAW data, as the ground state did."}, "notes": ["The gradients are for atoms at rest. Vzz is the tensor's principal value of largest size. A coupling is the size of eQVzz/h, for the isotope's tabulated quadrupole moment Q (Stone, IAEA, INDC(NDS)-0833, 2021).", "Spin–orbit coupling is left out, which can move the gradients at and beside Au. In our tests it moved some heavy elements' by next to nothing, and Bi's in Bi₂Se₃ by over half.", "The gradients are those of the magnetic state, whose order, uneven filling of the orbitals or slight distortion can give a site a gradient or an asymmetry that the structure's symmetry forbids. Where it makes a site's atoms differ, the largest is given. An NQR line leaves out the hyperfine field of that order, which would split it.", "The remaining notes are on the crystal's structure and ground state.", "r²SCAN puts the magnetic metals Cr, Fe and Co too low in energy beside many of their compounds, so one that has been made can seem unstable, most of all where that element is among its competing phases.", "r²SCAN can give a metal moments that are too large, or that the real one lacks, and can choose the wrong order."], "caution": "Some of these results are doubtful; see the notes after them.", "structure": {"cell": {"a": 2.856, "c": 7.658}, "sites": [["Fe", "1a", 0, 0, 0], ["Pd", "1b", 0, 0, 0.5], ["Au", "2h", 0.5, 0.5, 0.2389]], "relaxed_in": "r²SCAN", "starting_structure": "a calculated one from the Alexandria database"}, "values": {"sites": {"Fe": {"Vzz_1e21_V_per_m2": 7.46, "asymmetry": 0.0}, "Pd": {"Vzz_1e21_V_per_m2": 0.98, "asymmetry": 0.0, "isotope": "105Pd", "quadrupole_coupling_size_MHz": 15.7, "highest_NQR_line_MHz": 4.71}, "Au": {"Vzz_1e21_V_per_m2": -0.63, "asymmetry": 0.0, "Vzz_axis": "along c", "isotope": "197Au", "quadrupole_coupling_size_MHz": 8.39, "highest_NQR_line_MHz": 4.2}}}, "ground_state": {"method": "r²SCAN", "program": "our DFT code", "energy_above_hull_meV_per_atom": 57, "magnetic_order": "ferromagnetic"}, "notes_on_the_results": {"notes": ["By Löwdin's projections in our DFT code, Au's d orbitals hold 9.70 electrons, and dxy + dx²−y² − (dxz + dyz)/2 − dz² is +0.01, with z along the axis of Vzz. These counts move charge from anions to cations, so they compare only between sites with like neighbours, and to about 0.03 electron. A positive imbalance makes Vzz more positive, but uneven p orbitals, which aren't counted, often outweigh it.", "The gradient at Pd is what is left of large parts that cancel. In our repeats of gradients over 0.3 × 10²¹ V/m² that passed our other checks, our DFT code's and VASP's sizes differed by over a quarter at 3 of 36 sites of Pd.", "The gradient at Au is less sure than the known error says. Those of linear gold(I) were 11 to 38% too small, and those of square-planar gold(III) up to 1.9 mm/s off, most of all where the measured one is near zero.", "At Fe and Pd, a coarser mesh of k-points may change the gradient by up to a quarter, or by 0.04 × 10²¹ V/m² where it is small."]}, "run_times": {"this_property": ["Our DFT code, r²SCAN single point with electric field gradients (4 atoms, 15,680 k-points, spin-polarised): 94 s on 16 vCPUs (Intel Xeon).", "Our DFT code, r²SCAN single point with electric field gradients on a coarser k-mesh as a check (4 atoms, 6,174 k-points, spin-polarised): 3.2 min on 4 vCPUs (Intel Xeon).", "Our DFT code, r²SCAN single point (4 atoms, 3,468 k-points, spin-polarised): 2.0 min on 4 vCPUs (Intel Xeon).", "Together these used 46 vCPU-minutes."]}}